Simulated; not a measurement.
{"formula": "La3Rh2Ga3", "space_group": "C2/m", "property": "optical response and colour of a metal", "method": {"name": "r²SCAN", "program": "dft", "known_error": "In our tests on 21 metals, its reflectance near 633 nm missed the measured one by 4 percentage points in the median, but by 19 to 28 in copper, TiN and AuAl₂, and in an earlier test by 38 in VN."}, "notes": ["The spectrum is that of independent particles, without local fields or spin–orbit coupling. The free electrons' damping isn't calculated, but taken as 0.1 eV. The transitions between bands are smeared by 0.1 eV, and their lifetimes, which would smooth peaks and dips, are left out.", "A reflectance is a flat surface's at normal incidence, and the colour is that of its mirror reflection in daylight. They and ε are means over polarisations. The film is free-standing and has that mean ε, and the sunlight is AM1.5G. The sphere is far smaller than the wavelength, and a value for a range is a mean over photon energy.", "r²SCAN misplaces the f levels of La, so the transitions from or to them are unreliable.", "The lowest plasmon is taken as the first energy at which ε₁ rises through zero with an ε₂ under 2, or under 5 if that zero is sharp. The strongest peak of energy loss can lie far higher. Over 8 eV ε₁ often grazes zero, so the plasmon can be many eV wide, and another zero could have counted. Its energy hasn't been tested against measurement."], "values": {"unscreened_plasma_energy_of_free_electrons_eV": 2.87, "least_unscreened_plasma_energy_over_polarisations_eV": 2.47, "polarisation_of_plasmon_and_onset": "in the direction in which the crystal conducts best", "lowest_plasmon_eV": 12.42, "interband_onset_eV": null, "reflectance_percent": {"450 nm": 49, "550 nm": 54, "633 nm": 57, "650 nm": 58}, "permittivity_at_633_nm": {"ε1": -3.7, "ε2": 21}, "interband_ε2": {"0.5 eV": 54, "0.75 eV": 47, "1 eV": 38, "1.25 eV": 32, "1.5 eV": 27, "2 eV": 20, "3 eV": 13, "5 eV": 8.0}, "plasmonic_quality_−ε1/ε2_at_633_nm": 0.18, "colour_CIELAB": {"L*": 79, "a*": 0, "b*": 5, "C*": 5}, "sunlight_absorbed_by_an_opaque_piece_percent": 42, "daylight_through_a_10_nm_film_percent": 25, "width_of_hyperbolic_range_eV": 0.0, "absorption_of_a_small_sphere_in_water_um2_per_um3": {"400 to 700 nm": 17, "700 to 1350 nm": 5.0}, "mean_interband_ε2_from_800_to_2500_nm": 38}, "structure": {"cell": {"a": 16.353, "b": 4.519, "c": 5.19, "beta": 99.94}, "sites": [["La", "2a", 0, 0, 0], ["La", "4i", 0.16, 0, 0.5732], ["Rh", "4i", 0.2103, 0, 0.102], ["Ga", "2d", 0, 0.5, 0.5], ["Ga", "4i", 0.3564, 0, 0.9446]], "relaxed_in": "r²SCAN", "starting_structure": "a calculated one from the Alexandria database"}, "ground_state": {"method": "r²SCAN", "program": "dft", "energy_above_hull_meV_per_atom": 48, "magnetic_order": "none"}, "notes_on_the_results": {"notes": ["The free electrons' plasma energy is 2.87 eV (3.3 at 20° from a, 2.8 at 30° from c and 2.5 along b). The plasmon is given for light polarised in the direction in which the crystal conducts best. That polarisation's ε₁ first rises through zero at 1.35 eV, but with an ε₂ of 26 that is too damped to count as a plasmon. The lowest zero that is sharp, or has little loss, is the plasmon at 12.42 eV.", "For light polarised in the direction in which the crystal conducts best, the ε₂ of the transitions between bands is already over 1 at 0.3 eV, the lowest energy that is looked at, so no onset is given. A clear window, in which it stays under 1 just above the plasmon, is looked for only where the plasmon lies under 5 eV.", "At 633 nm, by axis, ε is −7.3 + 27i at 19° from c, −2.6 + 19i at 29° from a and −1.3 + 17i along b. Depending on the polarisation, the reflectance runs from 52 to 64%, a contrast of 11 points by the unrounded values.", "The absorption of a small sphere of it in water has no strong, clear peak between 0.5 and 5 eV, but rises to 67 μm² per μm³ by 5 eV. The sphere's plasmon needs ε₁ near −3.5 and a small ε₂.", "From 0.45 eV to 1.79 eV, ε₁ is negative for one polarisation and positive for another, and that is the widest of several such stretches. But to count as hyperbolic it has to be larger in size than ε₂ in both, and no such range is 0.05 eV wide. Within that stretch it comes nearest at 0.56 eV, where ε is −14 + 63i at 10° from a and 11 + 51i along b."]}, "run_times": {"this_property": ["r²SCAN single point with independent-particle optics (8 atoms, 336 k-points, 168-point k-mesh for the optics, 154 bands, k·p interpolation between the k-points): 4.5 min on 4 vCPUs (Intel Xeon)."]}}